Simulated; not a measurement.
{"formula": "K3MnCrO8", "space_group": "R3m", "property": "point defect", "of": {"defect": "Mn on Cr's site"}, "method": {"name": "HSE06 supercell at one k-point, with the atoms held where r²SCAN left them after a search in PBEsol, and corrected for its size", "program": "VASP 6.6.1, with our DFT code for the band gap and the permittivities, and pydefect 0.10.1 for the correction"}, "notes": ["Charges from +1 to −1 were calculated, in a supercell of 52 atoms whose images lie 9.7 Å apart. There, at one mean-value k-point, away from Γ, VASP relaxed 13 defect structures with PBEsol, and then, with r²SCAN, the best at each charge that the defect held. A relaxation stops, often at its first step in the second functional, once it is predicted to gain under 4 meV more in the first or 8 meV in the second, and that gain is counted. One that runs out of steps may have up to 50 meV left. The size correction (after Kumagai and Oba) uses a static permittivity of 5.7 to 8.5 by axis.", "Where Mn has a partly filled d or f shell, its levels are less sure, since its structures and spins come from semilocal functionals, and a hybrid too can misplace such a shell.", "Only the nearest neighbours are listed, so longer bonds may be left out."], "caution": "Some of these results are doubtful; see the notes after them.", "structure": {"cell": {"a": 5.755, "c": 21.16}, "sites": [["K", "3a", 0, 0, 0], ["K", "3a", 0, 0, 0.1935], ["K", "3a", 0, 0, 0.4054], ["Mn", "3a", 0, 0, 0.6066], ["Cr", "3a", 0, 0, 0.7921], ["O", "3a", 0, 0, 0.5316], ["O", "3a", 0, 0, 0.8696], ["O", "9b", 0.1547, 0.8453, 0.7653], ["O", "9b", 0.1821, 0.8179, 0.2984]], "relaxed_in": "r²SCAN", "starting_structure": "a calculated one from the Materials Project"}, "values": {"host_band_gap_eV": 2.05, "stable_charges": [1, 0], "further_charges_may_be_stable": true, "transition_levels": [{"charges": "+1/0", "above_valence_band_eV": 1.14, "below_conduction_band_eV": 0.91}]}, "ground_state": {"method": "r²SCAN", "program": "our DFT code", "energy_above_hull_meV_per_atom": 8, "magnetic_order": "none"}, "notes_on_the_results": {"notes": ["VASP then ran HSE06 on two of the defect's structures and on the perfect cell, with the atoms held. Those are the states that were stable in r²SCAN or might become so, with any other spin that lay lowest in PBEsol but that neither of the two could hold, and the hybrid hasn't tested any other charge. The valence-band top is the perfect cell's highest level, moved by r²SCAN's step from its k-point to the true top, and the gap of 2.1 eV is HSE06's by our DFT code.", "As the Fermi level rises through the gap, the defect's charge goes from +1 to 0. (+1/0) lies 1.14 eV above the valence-band top and 0.91 eV below the conduction-band bottom. No negative state was found to be stable in the gap (but no starting structure put a second electron into the first one's distortion).", "Counting from the valence-band top, the study from r²SCAN's energies, in the same gap, has (+1/0) at 0.75 eV. That study's energy at a charge of 0 isn't plain r²SCAN's, whose self-interaction tends to spread a carrier. The trapped electron's energy is taken from its orbital, as calculated in the same structure without that carrier. Not all of that study's levels are settled.", "At a charge of +1, it has 4 O at 1.60 Å, where Cr had 4 O at 1.64 Å. At a charge of 0, with one unpaired electron and 90% of the atoms' spin on one Mn, it has 4 O at 1.60 Å, where Cr had 4 O at 1.64 Å.", "At a charge of 0, HSE06 leaves a force of 0.8 eV/Å, net of any in the perfect cell, on an atom, so that state might gain up to some tenths of an eV by relaxing. With self-interaction taken out, the study in r²SCAN traps an electron 1.30 eV from the conduction-band bottom, at a charge of 0. Methods can differ by half an eV or more on such a carrier, even on one structure.", "The remaining notes are on the crystal's structure and ground state.", "At its size, the gap in r²SCAN is typically 20 to 40% too narrow, by our tests, and can be under half the real one."], "on_the_method": {"known_error": "This sort of defect wasn't checked systematically, but donors' levels deeper than 0.1 eV were 0.3 eV from measured ones on average, and anion vacancies' 0.5 eV."}}, "run_times": {"this_property": ["Our DFT code, r²SCAN single point (13 atoms, 4×4×4 k-mesh): 12 s on 4 vCPUs (Intel Xeon).", "Our DFT code, HSE06 single point with band energies (13 atoms, 108 k-points, bands at 2 k-points): 93 s on 16 vCPUs (Intel Xeon).", "Our DFT code, r²SCAN single point with band energies (13 atoms, 108 k-points, bands at 4 k-points): 18 s on 4 vCPUs (Intel Xeon).", "Our DFT code, r²SCAN DFPT Γ-point phonons, permittivity and Born charges with their ground state (13 atoms, 128 k-points, further k-points of its own for the field's response): 52 s on 16 vCPUs (AMD EPYC).", "pydefect, finite-size charge corrections, 20 runs: 2 to 3 s each on 4 vCPUs, summing to 44 s.", "Its runs, timed or not, include those on the perfect crystal, and the semilocal search for the defect's structures."]}}